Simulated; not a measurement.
{"what": "Modifying a surface, as before an etch: added Br, on a rearranged form of bare C54-TiSi₂(001)", "coverage": "18 Br atoms in the cell, which is 11.5 per nm², or 9/4 for each (1×1) cell of the unreconstructed face", "series": "The coverage changes, through 1, 6, 8, 12, 18 and 24 in the cell.", "method": "Plane-wave PAW DFT in our DFT code, with a smooth cutoff centred on 570 eV, a Γ-centred 3×3 mesh, a dipole correction, and Gaussian smearing of 0.2 eV, extrapolated to zero. Slabs and gases were relaxed in r²SCAN+rVV10. RPBE and rev-vdW-DF2 are single points on the r²SCAN+rVV10 structures and lattice, and of those only rev-vdW-DF2 has dispersion. The cell keeps the untreated lattice, so a modified layer can be strained. Energies have no zero-point, thermal or spin–orbit terms, and none is a barrier. Each slab's energy had a search for lower electronic states, spin-polarised ones included. Each gas is the lowest of a few shapes, in each functional's own lowest spin, which needn't be the measured ground state.", "starting_surface": "Ti₃₂Si₆₄, over 156.7 Å². The slab was cut from the bulk crystal, with 4 atomic layers. The lowest 2 are held at the bulk's places. This four-layer slab takes a slight (2×1) distortion, which is calculated and not a measured one. All that, and any count in its name, describes the surface as it was first made. A further search with nothing added, on learned potentials and then in DFT, found a rearranged form, which is the start here. Its energy against the first, in eV a cell, is -1.05 in r²SCAN+rVV10, -0.67 in RPBE and -0.69 in rev-vdW-DF2. Back bonds broken: 12 Si–Ti and 5 Si–Si. New ones: 1 Ti–Ti, 6 Si–Si and 7 Si–Ti. Atoms other than H, N, O, S and halogens that lie over 1.2 Å from the first places that they best match: 5 Si (up to 3.8 Å; 1 lifted, by up to 1.5) and 2 Ti (up to 3.9 Å). Its top, from which heights count, lies 1.5 Å above the first form's. A real surface needn't have this form.", "search": "Basin hopping with short anneals, on the learned potentials PET-MAD-XS and PET-MAD-S (1.6), which have no spin, tried 11,198 structures, with the added atoms on the surface, in its bonds and beneath it. From the lowest, 200 more were tried on another learned potential. The lowest from a search that began on the surface as it was first made was a start and a candidate too. The lowest structures at a neighbouring coverage (after a further search) and with other added elements were also tried here, first on a learned potential. The structure shown was missed by this coverage's own search, and made from the lowest with another element in the added one's place. The surface's own atoms could move, but none was added or lost. A structure didn't count if a molecule had come off, if two like added atoms had bonded, if one lay among the held atoms, or if it stood over 6 Å above the starting top. DFT calculated 24 of them and relaxed 3, with PET-MAD-S choosing the optimiser's steps. DFT ranked them without spin, apart from the few that had a search for lower states, and then tried 22 of the others again with spin. The lowest in this cell needn't be the real surface's form, nor one that it can reach.", "known_errors": "This surface's values haven't been checked against measurements. On elemental metals, r²SCAN+rVV10 overbound 14 measured adatoms by a mean 12% of their bonds (0.41 eV), and RPBE erred by 5%. Against nine measured enthalpies of reactions among main-group gases, the bare electronic energies were off by a mean 2% (0.16 eV) in r²SCAN+rVV10, 8% in RPBE, 5% in rev-vdW-DF2 and 2% in HSE06. Against four of tungsten's fluorides, which also lack spin–orbit coupling, r²SCAN+rVV10 overbound by a mean 7% (0.9 eV). Removal energies haven't been checked against measurements, and aren't etch rates. They can jump by several eV between coverages, with how well the hole heals. Of about 1,600 whose remaining atoms another calculation also reached, a fifth were over 10% lower with the rest in its lowest known form. RPBE's removal energies can be far below the others'. In one test each on Si, TiN and HfO₂, relaxing the slabs in RPBE at its own volume raised them by 1, 5 and 19% (up to 0.65 eV), which closed under a fifth of that difference. A second search, twice as hard and from another seed, ended over 0.05 eV a cell above or below the first in 3 of 78 plain overlayers, and in 33 of 76 rebuilt layers. Those 33 differed by a median 3% of the mean reaction energy (0.04 eV), and four by over 10%. On the same structures and one k-point, VASP differed from our DFT code by a mean 0.7% in both 173 reaction energies (0.01 eV) and 100 removal energies (0.03 eV). Lower structures can still have been missed. A rebuilt layer's shift of levels depends on the structure that its search ended in, which all the methods share. In 76 such layers a second search moved it by a mean 22% (0.24 eV) in r²SCAN+rVV10, and by up to 2 eV, with a change of sign. It moved 78 plain overlayers' shifts by a mean 4%, and seven of those by 0.05 to 0.5 eV.", "lowest_structure_in_r²SCAN+rVV10": "Back bonds broken in the cell: 32. Added atoms that lie beneath a neighbour: 2. Atoms other than H, N, O, S and halogens that lie over 1.2 Å from the starting places that they best match: 7 Si (up to 5.1 Å; 2 lifted by over 1.5 Å, and at most 2.2) and 2 Ti (up to 5.9 Å; 2 lifted by over 1.5 Å, and at most 5.3). With so many moved, another matching of the atoms could give far fewer broken and new bonds. New bonds among the surface's own atoms: 6 Si–Ti and 15 Si–Si.", "reaction_energies_eV (negative is downhill)": [{"reaction": "1/2 Br₂(g) → Br(surface)", "mean_from_the_starting_surface": {"r²SCAN+rVV10": -1.84, "RPBE": -1.27, "rev-vdW-DF2": -1.69}, "methods_on_its_sign": "they agree", "mean_from_12_to_18_in_the_cell": {"r²SCAN+rVV10": -1.29, "RPBE": -0.79, "rev-vdW-DF2": -1.08}}, {"reaction": "Br(g) → Br(surface)", "mean_from_the_starting_surface": {"r²SCAN+rVV10": -3.01, "RPBE": -2.39, "rev-vdW-DF2": -2.93}, "methods_on_its_sign": "they agree"}, {"reaction": "HBr(g) → Br(surface) + 1/2 H₂(g)", "mean_from_the_starting_surface": {"r²SCAN+rVV10": -1.32, "RPBE": -0.8, "rev-vdW-DF2": -1.25}, "methods_on_its_sign": "they agree"}], "taking_off_an_atom": {"about": "The energy to take one atom of the surface into the gas, alone or with ligands from within 5 Å. PET-MAD-S ranked up to 12 unlike atoms that have enough within that reach, mostly with only their own and the nearest others, and DFT relaxed what the easiest of those left behind. That had no further search, so each value is an upper bound on its reaction's energy in this cell. A lone atom was taken from a modified site. Bonds and moves are net changes, since a like atom can drop into the hole. Only these products were tried.", "from_this_surface": [{"leaves_as": "TiBr₃(g)", "its_unpaired_electrons_in_r²SCAN+rVV10": 1, "energy_eV": {"r²SCAN+rVV10": 1.85, "RPBE": 0.56, "rev-vdW-DF2": 2.02}, "methods_on_the_sign": "they agree", "bonds_cut": {"Ti–Br": 2}, "net_bonds_gained_by_the_rest": {"Si–Si": 1, "Si–Br": -1}, "its_ligands": "It had 3 of its 3 ligands already.", "atoms_tried": 2, "largest_move_of_the_rest_Å": 2.4}, {"leaves_as": "TiBr₄(g)", "its_unpaired_electrons_in_r²SCAN+rVV10": 0, "energy_eV": {"r²SCAN+rVV10": 0.46, "RPBE": -1.06, "rev-vdW-DF2": 0.34}, "methods_on_the_sign": "they disagree, though the two with dispersion agree", "bonds_cut": {"Ti–Br": 2}, "its_ligands": "It had 4 of its 4 ligands already.", "atoms_tried": 2, "largest_move_of_the_rest_Å": 2.16}, {"leaves_as": "SiBr₄(g)", "its_unpaired_electrons_in_r²SCAN+rVV10": 0, "energy_eV": {"r²SCAN+rVV10": 1.35, "RPBE": -0.44, "rev-vdW-DF2": 1.23}, "methods_on_the_sign": "they disagree, though the two with dispersion agree", "bonds_cut": {"Si–Si": 1, "Ti–Br": 1, "Si–Br": 1}, "its_ligands": "It had 3 of its 4 ligands, and took 1 from other atoms.", "atoms_tried": 2, "largest_move_of_the_rest_Å": 0.45}], "from_the_starting_surface": [{"leaves_as": "Ti(g)", "its_unpaired_electrons_in_r²SCAN+rVV10": 4, "energy_eV": {"r²SCAN+rVV10": 6.74, "RPBE": 6.46, "rev-vdW-DF2": 7.1}, "methods_on_the_sign": "they agree", "bonds_cut": {"Ti–Ti": 1, "Si–Ti": 6}, "atoms_tried": 8, "largest_move_of_the_rest_Å": 0.59}]}, "the_modified_layer": {"about": "All in r²SCAN+rVV10, as means over each group. For the surface's own atoms, two numbers are the values before and after the modification. Bonds are judged by distance. A back bond joins two of the starting surface's atoms, other than H and terminal groups, and counts as broken once it's 25% longer or another atom has gone into it. ICOHP (more negative for a stronger covalent bond, and not a bond energy) and the bond order ICOBI come from our DFT code's own, still provisional projection, and compare only between bonds of the same elements. Bader's charges are left out where their basins are in doubt. Löwdin's depend on the projection, and show only trends.", "added_atoms": [{"atoms": "5 Br, bonded to 2 Ti", "height_over_those_Å": 1.42, "Bader_charge_e": -0.59, "Löwdin_charge_e": -0.22, "Br–Ti": {"length_Å": 2.589, "range_Å": [2.52, 2.78], "ICOHP_eV": -2.52, "ICOBI": 0.49}}, {"atoms": "4 Br, bonded to 1 Si", "height_over_those_Å": 1.12, "Bader_charge_e": -0.67, "Löwdin_charge_e": -0.14, "Br–Si": {"length_Å": 2.228, "range_Å": [2.21, 2.27], "ICOHP_eV": -6.24, "ICOBI": 0.89}}, {"atoms": "4 Br, bonded to 1 Ti", "height_over_those_Å": 1.65, "Bader_charge_e": -0.5, "Löwdin_charge_e": -0.24, "Br–Ti": {"length_Å": 2.379, "range_Å": [2.34, 2.43], "ICOHP_eV": -4.12, "ICOBI": 0.97}}, {"atoms": "3 Br, bonded to 1 Si and 1 Ti", "height_over_those_Å": 1.81, "Bader_charge_e": -0.6, "Löwdin_charge_e": -0.08, "Br–Ti": {"length_Å": 2.635, "range_Å": [2.6, 2.68], "ICOHP_eV": -2.13, "ICOBI": 0.4}, "Br–Si": {"length_Å": 2.385, "range_Å": [2.33, 2.44], "ICOHP_eV": -4.33, "ICOBI": 0.62}}, {"atoms": "1 Br, bonded to 1 Ti, with at least one of those over 0.6 Å above it", "height_over_those_Å": -0.65, "Bader_charge_e": -0.46, "Löwdin_charge_e": -0.2, "Br–Ti": {"length_Å": 2.332, "ICOHP_eV": -4.42, "ICOBI": 1.14}}, {"atoms": "1 Br, bonded to 2 Ti, with at least one of those over 0.6 Å above it", "height_over_those_Å": -1.19, "Bader_charge_e": -0.57, "Löwdin_charge_e": -0.24, "Br–Ti": {"length_Å": 2.63, "range_Å": [2.57, 2.69], "ICOHP_eV": -2.26, "ICOBI": 0.48}}], "lowest_and_highest_added_atom_over_the_starting_top_Å": [-1.16, 5.96], "mean_distance_to_the_nearest_like_added_atom_Å": {"Br": 3.46}, "the_surface's_atoms": [{"atoms": "4 Si, bonded to 1 Br of the added atoms", "rise_Å": 0.22, "Bader_charge_e": [-0.55, 0.12], "change_of_Löwdin_charge_e": 0.31, "back_bonds_an_atom": {"before": 5.0, "kept": 3.2, "broken": 1.8, "new": {"Si": 1.5, "Ti": 0.5}}, "kept_back_bonds": {"to": "Si, Ti", "length_Å": [2.55, 2.675], "ICOHP_eV": [-3.21, -2.29], "ICOBI": [0.539, 0.379]}}, {"atoms": "1 lifted Si, bonded to 3 Br of the added atoms", "rise_Å": 2.2, "Bader_charge_e": [-0.29, 1.9], "change_of_Löwdin_charge_e": 0.99, "back_bonds_an_atom": {"before": 4.0, "kept": 0.0, "broken": 4.0, "new": {"Si": 1.0}}}, {"atoms": "6 Ti, bonded to 1 Br of the added atoms", "rise_Å": 0.06, "Bader_charge_e": [1.26, 1.33], "change_of_Löwdin_charge_e": 0.01, "back_bonds_an_atom": {"before": 7.8, "kept": 6.7, "broken": 1.2, "new": {"Si": 1.0}}, "kept_back_bonds": {"to": "Si", "length_Å": [2.653, 2.682], "ICOHP_eV": [-1.76, -1.63], "ICOBI": [0.348, 0.321]}}, {"atoms": "2 Ti, bonded to 2 Br of the added atoms", "rise_Å": 0.05, "Bader_charge_e": [1.26, 1.39], "change_of_Löwdin_charge_e": 0.01, "back_bonds_an_atom": {"before": 6.0, "kept": 4.5, "broken": 1.5, "new": {"Si": 1.5}}, "kept_back_bonds": {"to": "Si", "length_Å": [2.59, 2.707], "ICOHP_eV": [-2.07, -1.64], "ICOBI": [0.442, 0.353]}}, {"atoms": "2 lifted Ti, bonded to 5 Br of the added atoms", "rise_Å": 3.85, "Bader_charge_e": [1.18, 1.75], "change_of_Löwdin_charge_e": 0.3, "back_bonds_an_atom": {"before": 7.0, "kept": 0.5, "broken": 6.5}, "kept_back_bonds": {"to": "Si", "length_Å": [2.591, 2.509], "ICOHP_eV": [-2.27, -2.58], "ICOBI": [0.476, 0.63]}}], "broken_back_bonds_in_the_cell": 32}, "levels_eV": {"work_function_before_and_after": {"r²SCAN+rVV10": [4.5, 5.27], "RPBE": [4.3, 5.05], "rev-vdW-DF2": [4.58, 5.3]}, "its_change": {"r²SCAN+rVV10": 0.77, "RPBE": 0.76, "rev-vdW-DF2": 0.72}}, "other_structures": {"others_that_r²SCAN+rVV10_relaxed_to_within_0.01_to_0.2_eV_a_cell": 0, "some_with_other_sites_or_bonds (which needn't be the next lowest)": [{"r²SCAN+rVV10_energy_above_this_one_eV_a_cell": 0.57, "added_atoms": "8 Br bonded to 1 Ti; 4 Br bonded to 2 Ti, with at least one of those over 0.6 Å above it; 2 Br bonded to 1 Si; 2 Br bonded to 1 Si and 1 Ti; 2 Br bonded to 1 Si and 2 Ti, with at least one of those over 0.6 Å above it. Broken bonds of the surface's own: 28. New ones: 17."}]}, "structure": {"about": "Relaxed in r²SCAN+rVV10, in Cartesian Å, and without its 48 deepest atoms.", "cell": [[12.547, 0.0, 0.0], [-1.763, 12.492, 0.0], [0.0, 0.0, 26.0]], "added": ["Br 7.61 1.44 15.93", "Br 1.30 10.59 13.54", "Br 7.69 3.86 13.53", "Br 9.85 0.05 13.52", "Br 6.07 0.07 12.95", "Br 3.12 7.59 12.88", "Br -0.42 7.69 12.48", "Br 6.30 6.50 11.78", "Br 5.08 3.31 11.12", "Br 9.65 5.46 11.04", "Br 8.39 1.90 11.01", "Br 9.92 10.07 10.92", "Br 11.85 1.63 10.72", "Br 0.67 12.31 10.49", "Br 6.24 9.99 10.48", "Br 0.70 5.13 10.20", "Br 5.90 0.62 8.95", "Br 2.79 2.63 8.82"], "others": ["Ti 7.91 1.35 13.60", "Si 1.44 8.86 12.18", "Ti 7.41 4.26 10.80", "Si 1.98 9.35 9.92", "Si 5.18 6.30 9.74", "Si 3.53 7.83 9.10", "Si 11.73 0.77 8.62", "Ti 5.06 3.89 8.57", "Ti 10.22 10.04 8.54", "Ti 6.01 8.60 8.50", "Ti 9.49 5.44 8.47", "Si -0.64 11.96 8.46", "Ti 2.15 11.65 8.43", "Si 7.73 3.56 8.41", "Ti 1.20 6.95 8.40", "Si 6.98 5.99 8.38", "Si 0.26 9.41 8.38", "Si 11.07 7.62 8.31", "Si 8.62 7.92 8.30", "Si 10.20 2.97 8.26", "Si -0.57 4.66 8.24", "Si 3.30 5.63 8.06", "Si 3.97 10.01 8.06", "Si 8.34 11.67 7.99", "Si 8.04 2.07 6.40", "Ti 6.17 0.06 6.35", "Ti 3.63 7.79 6.35", "Ti 2.77 3.08 6.34", "Si 0.93 1.06 6.34", "Si 0.10 3.46 6.32", "Ti 0.03 10.92 6.32", "Ti 8.10 9.39 6.31", "Si 0.94 8.33 6.30", "Ti 10.77 1.50 6.30", "Si 6.33 7.27 6.30", "Si 5.51 9.93 6.29", "Ti -0.85 6.24 6.27", "Si 9.98 11.38 6.26", "Si 5.51 2.65 6.25", "Si 1.76 5.68 6.25", "Si 10.78 8.83 6.25", "Si 8.99 6.76 6.25", "Ti 7.22 4.70 6.24", "Si 4.60 5.15 6.23", "Si 3.47 0.49 6.22", "Si 9.94 4.18 6.22", "Si 2.65 10.42 6.21", "Si 7.00 12.19 6.21"]}, "run_times": ["r²SCAN+rVV10 relaxation of the starting surface in our DFT code, with other functionals' single points, 2 runs (96 atoms): 1,681 to 2,673 s each on 16 vCPUs (AMD EPYC, Intel Xeon).", "r²SCAN+rVV10 relaxations of a gas in our DFT code, with other functionals' single points, 8 runs (1 to 5 atoms): 29 to 625 s each on 8 vCPUs (AMD EPYC, AMD EPYC 9755, Intel Xeon).", "r²SCAN+rVV10 relaxations with the treatment undone, in our DFT code (96 atoms): 176 s on 32 vCPUs (AMD EPYC 9755).", "r²SCAN+rVV10 relaxations of the surfaces that products leave behind, in our DFT code, with other functionals' single points, 2 runs (95 to 109 atoms): 3,006 to 4,772 s each on 32 vCPUs (AMD EPYC, Intel Xeon).", "basin hopping on the learned potentials PET-MAD-XS and PET-MAD-S (1.6), 5 runs (114 atoms): 2,455 to 4,232 s each on 16 vCPUs (AMD EPYC).", "random changes to structures, with no calculation: 6 s on 4 vCPUs (Intel Xeon).", "relaxations with a learned potential, and not DFT, 4 runs (114 atoms): 2 to 32 s each on one shared H100.", "r²SCAN+rVV10 relaxations of a coverage's candidates in our DFT code, with other functionals' single points, 4 runs (114 atoms): 1,187 to 9,169 s each on 32 vCPUs (AMD EPYC, Intel Xeon).", "a look for atoms to remove, on the learned potential PET-MAD-S (1.6): 119 s on 32 vCPUs (AMD EPYC 9755)."]}